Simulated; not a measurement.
{"formula": "MgTaPd14", "space_group": "P4/mmm", "property": "electric field gradients and quadrupole couplings", "method": {"name": "r²SCAN", "program": "our DFT code", "known_error": "In our tests on 74 crystals, 83 quadrupole couplings of various elements lay typically 10% from the measured ones, and within 25% four times in five, though small ones can be far off."}, "notes": ["The gradients are for atoms at rest. Vzz is the tensor's principal value of largest size. A coupling is the size of eQVzz/h, for the isotope's tabulated quadrupole moment Q (Stone, IAEA, INDC(NDS)-0833, 2021). A site's number counts its element's sites in the structure's order.", "Spin–orbit coupling is left out, which can move the gradients at and beside Ta. In our tests it moved some heavy elements' by next to nothing, and Bi's in Bi₂Se₃ by over half."], "caution": "Some of these results are doubtful; see the notes after them.", "values": {"sites": {"Mg": {"Vzz_1e21_V_per_m2": -0.1, "asymmetry": 0.0, "Vzz_axis": "along c", "isotope": "25Mg", "quadrupole_coupling_size_MHz": 0.492, "highest_NQR_line_MHz": 0.148}, "Ta": {"Vzz_1e21_V_per_m2": -5.83, "asymmetry": 0.0, "isotope": "181Ta", "quadrupole_coupling_size_MHz": 447, "highest_NQR_line_MHz": 95.8}, "Pd1": {"Vzz_1e21_V_per_m2": -3.29, "asymmetry": 0.0, "isotope": "105Pd", "quadrupole_coupling_size_MHz": 52.5, "highest_NQR_line_MHz": 15.8}, "Pd2": {"Vzz_1e21_V_per_m2": -2.41, "asymmetry": 0.0, "isotope": "105Pd", "quadrupole_coupling_size_MHz": 38.5, "highest_NQR_line_MHz": 11.5}, "Pd3": {"Vzz_1e21_V_per_m2": -1.18, "asymmetry": 0.82, "isotope": "105Pd", "quadrupole_coupling_size_MHz": 18.9, "highest_NQR_line_MHz": 5.14}, "Pd4": {"Vzz_1e21_V_per_m2": 6.6, "asymmetry": 0.71, "isotope": "105Pd", "quadrupole_coupling_size_MHz": 105, "highest_NQR_line_MHz": 29.2}, "Pd5": {"Vzz_1e21_V_per_m2": 4.99, "asymmetry": 0.54, "isotope": "105Pd", "quadrupole_coupling_size_MHz": 79.6, "highest_NQR_line_MHz": 22.7}}}, "structure": {"cell": {"a": 5.565, "c": 7.783}, "sites": [["Mg", "1a", 0, 0, 0], ["Ta", "1c", 0.5, 0.5, 0], ["Pd", "1b", 0, 0, 0.5], ["Pd", "1d", 0.5, 0.5, 0.5], ["Pd", "2e", 0, 0.5, 0.5], ["Pd", "2f", 0, 0.5, 0], ["Pd", "8r", 0.2529, 0.2529, 0.2451]], "relaxed_in": "r²SCAN", "starting_structure": "a calculated one from the Alexandria database"}, "ground_state": {"method": "r²SCAN", "program": "our DFT code", "energy_above_hull_meV_per_atom": 29, "magnetic_order": "none"}, "notes_on_the_results": {"notes": ["At Mg, a coarser mesh of k-points changes the gradient by 6%.", "The gradient at Pd1, Pd2, Pd3, Pd4 and Pd5 is what is left of large parts that cancel. In our repeats of gradients over 0.3 × 10²¹ V/m² that passed our other checks, our DFT code's and VASP's sizes differed by over a quarter at 3 of 36 sites of Pd and 12 of 55 of Pt.", "At Ta, Pd1, Pd2, Pd3, Pd4 and Pd5, a coarser mesh of k-points may change the gradient by up to a quarter, or by 0.04 × 10²¹ V/m² where it is small.", "Where the asymmetry is near 1, Vzz's sign and axis say little."]}, "run_times": {"this_property": ["Our DFT code, r²SCAN single point with electric field gradients (16 atoms, 768 k-points): 27 s on 16 vCPUs (Intel Xeon).", "Our DFT code, r²SCAN single point with electric field gradients (16 atoms, 392 k-points): 70 s on 4 vCPUs (Intel Xeon).", "Together these used 12 vCPU-minutes."]}}